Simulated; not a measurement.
{"material": "amorphous SiO₂/largely crystalline HfO₂ with an oxide layer of Sc, at 10.9×10¹⁴ cations/cm²", "family": "thinner and thicker dipole layers between amorphous silica and largely crystalline hafnia", "design": {"dopant": "Sc", "codopant": null, "share": 50, "cations": 12}, "added_cations_1e14_per_cm2": {"Sc": 10.88}, "method": "Learned potentials made this structure. NEP89 quenched the two films, and PET-MAD relaxed them, and then, with every mass set to 25 u, melted the middle of the stack at 5000 K, held it at 3200 K for 4.5 ps, cooled it to 1400 K in 9 ps and then to 100 K, and relaxed it. r²SCAN at 500 eV (PAW, Γ point, dipole correction) then relaxed it for up to 12 steps, towards 0.12 eV/Å. Atoms tagged 0 stayed where the potentials put them, and those tagged 2 moved as one body. The undoped stacks' and crystalline oxides' values were calculated beforehand in the DFT code, with the same PAW files. A threshold shift is the vacuum step of a blank, which is the same stack with a layer of HfO₂, less this stack's. The blank's layer has as many cations as this one. What HSE06 adds to the blank is taken from a blank with eight. No cell was tested for whether bonds still join the silica to the hafnia.", "check_against_measurements": "At this dose the method failed its check. With La, Al and Y, mean shifts from the blank were 0.37 V off, where predicting no shift gives 0.29, though the three came out in the measured order. From the stack with no layer, which wasn't the check's zero, they were 0.20 V off. The measured values were interpolated or scaled from other doses, and the other elements and quantities are unchecked at this one. Measured with Sc alone, in other stacks: −0.05 V for a whole film of its oxide, with fixed charge taken out (Adachi et al., ECS Transactions 11(4), 157, 2007).", "limits": "There is no silicon channel, gate metal or fixed charge, and the layer was put at the interface by hand. The potentials have no explicit long-range electrostatics. PET-MAD's energies favour large dipoles more than r²SCAN's do, so it probably exaggerates differences between layers. The slab's free faces can set its gap. The melt's height is fixed by an assumed volume for each oxide, which the added thickness mostly repeats.", "note": "This is one small glass. Its step scatters from glass to glass by 0.6 to 1.2 V, depending on the layer, so only the mean of many is a prediction. A state's shares are as the DFT code divides it among the atoms, and another division would give other shares.", "zero_of_the_shifts": "The blank only adds HfO₂ to HfO₂, which should shift nothing, yet its vacuum step lies 0.41 ± 0.05 V from that of the stack with no layer, for an unknown cause. So the zero of these shifts is unsure by about that much, and those from the blank were mostly more negative than the measured ones. This layer's mean shift is negative from the blank and positive from the stack with no layer, so the calculation doesn't show which way it moves a threshold.", "threshold_shift_of_all_cells_V": {"mean": -0.152, "standard_error": 0.078, "cells": 127, "mean_from_the_stack_with_no_layer": 0.263}, "r2SCAN": {"vacuum_step_hafnia_less_silica_eV": -0.928, "slab_gap_eV": 3.456, "highest_filled_state_shares": {"Si": 0.0, "O": 0.94, "Hf": 0.06, "Sc": 0.0}, "lowest_empty_state_shares": {"Si": 0.0, "O": 0.3, "Hf": 0.15, "Sc": 0.55}, "threshold_shift_V": 0.286, "largest_force_left_eV_per_angstrom": 0.097, "dopants": {"Sc": {"effective_coordination_number": 4.67, "oxygen_bond_angstrom": 2.063, "share_of_its_oxygens_on_Si": 0.43, "share_of_its_oxygens_on_Hf": 0.49}}, "Si_O_Si_bridges": 40, "oxygens_on_one_Si": 16, "O_O_bonds": 0}, "structure_from_the_learned_potentials": {"cell_angstrom": [10.5, 10.5, 30.0], "elements": "Si Si O O Si O Si O Si Si O O O O O O Si O O Si O O Si O O O O O Si O O O O Si O O Si Si O O Si O Si Si O O Si Si O O O O O O Si O O O O O O O Si O O Si O Si Si O O Si O O O O O O Hf O Hf O O O Hf O O O O O O O Hf O O Hf O O O Hf O Hf Hf Hf Hf O Hf O Hf Hf O Hf O O O O O Hf O O Hf Hf O O Hf Hf O O O O O O O O O Hf Hf O O O Hf O Hf Hf O Sc O Sc O O O Sc Sc O O Sc O O O Sc Sc O O O Sc Sc Sc O O O O O Sc Sc", "tags": "010100001110000111011110010011111110011000011100010101100011100111101110222111122111211111221222111121221221211221212112212121111211122211211112111111111111111111111111111111", "positions_angstrom": [[4.026, 0.804, 6.073], [8.326, 2.42, 12.058], [7.85, 9.579, 5.227], [6.916, 7.297, 9.796], [6.425, 9.243, 5.985], [7.815, 1.216, 8.441], [9.622, 6.257, 5.902], [5.628, 2.714, 8.72], [7.32, 6.807, 11.292], [2.798, 2.477, 10.569], [3.041, 5.689, 11.311], [0.784, 2.546, 5.382], [5.471, 4.987, 5.433], [0.204, 5.222, 5.202], [9.85, 6.064, 7.521], [6.018, 6.244, 12.072], [6.708, 1.78, 9.493], [1.774, 10.01, 9.509], [6.724, 6.075, 7.494], [5.899, 6.438, 8.899], [10.197, 4.539, 9.604], [3.726, 3.68, 10.113], [9.827, 4.81, 11.142], [9.876, 7.841, 5.555], [8.093, 5.905, 5.393], [7.638, 8.118, 12.197], [2.8, 4.302, 5.321], [1.184, 4.244, 7.395], [2.027, 4.864, 12.267], [5.909, 0.601, 10.273], [1.666, 6.217, 9.073], [2.037, 2.004, 9.234], [3.225, 1.285, 14.231], [4.778, 3.997, 8.975], [5.848, 4.996, 9.612], [3.598, 0.368, 7.606], [8.024, 10.09, 8.35], [2.911, 6.72, 10.029], [2.612, 8.086, 10.836], [4.524, 2.376, 5.917], [1.084, 0.961, 5.685], [5.212, 10.276, 5.601], [9.383, 9.387, 5.797], [0.216, 8.296, 16.239], [7.724, 5.402, 14.477], [3.567, 1.206, 11.14], [1.238, 4.073, 5.783], [2.177, 0.593, 8.395], [4.113, 4.438, 7.574], [0.318, 3.214, 14.303], [6.049, 7.687, 5.586], [4.297, 6.896, 9.109], [2.629, 0.649, 5.204], [8.265, 9.659, 9.847], [4.754, 1.852, 14.233], [6.734, 9.429, 7.587], [9.28, 9.691, 7.402], [1.032, 0.646, 7.273], [7.461, 2.561, 10.704], [1.942, 3.19, 11.809], [0.05, 8.675, 11.112], [10.432, 10.447, 5.104], [4.257, 4.004, 6.016], [9.116, 1.008, 12.387], [0.542, 5.463, 11.97], [1.518, 9.281, 10.946], [9.296, 7.631, 15.871], [0.467, 5.274, 8.415], [4.954, 0.48, 11.584], [8.509, 5.709, 11.276], [4.779, 9.46, 12.012], [6.55, 6.152, 5.9], [5.479, 9.793, 24.084], [7.945, 8.374, 22.742], [2.929, 9.917, 24.198], [1.536, 2.822, 16.914], [6.983, 10.484, 17.392], [0.176, 1.009, 22.181], [1.544, 4.356, 15.578], [10.452, 9.944, 24.241], [9.781, 1.37, 23.888], [9.035, 2.683, 20.893], [0.112, 8.08, 22.142], [0.615, 7.463, 17.695], [9.548, 4.708, 23.755], [1.485, 8.32, 15.252], [10.269, 4.996, 16.079], [6.192, 3.426, 21.279], [6.03, 8.72, 19.337], [0.05, 5.124, 22.038], [3.04, 6.574, 24.125], [7.969, 4.522, 22.571], [10.486, 1.365, 16.697], [0.544, 3.033, 24.034], [8.414, 6.4, 24.215], [6.7, 9.978, 22.515], [1.338, 2.674, 20.431], [7.114, 2.598, 18.975], [7.473, 5.939, 17.15], [2.415, 6.433, 18.596], [5.508, 1.318, 22.279], [4.103, 8.864, 20.153], [4.184, 8.256, 23.636], [1.874, 3.029, 22.509], [7.837, 4.094, 20.24], [2.696, 8.283, 22.222], [1.585, 9.98, 22.591], [5.593, 1.216, 15.505], [4.236, 1.07, 23.888], [10.286, 1.434, 20.149], [1.268, 6.767, 20.209], [9.606, 8.049, 23.792], [0.354, 6.46, 24.097], [5.254, 8.525, 21.886], [2.774, 4.822, 22.281], [8.438, 7.786, 18.785], [5.761, 1.76, 24.896], [4.554, 4.684, 20.356], [5.258, 6.486, 14.492], [8.631, 2.98, 24.597], [6.91, 6.348, 22.698], [2.792, 2.455, 18.809], [8.019, 0.89, 23.167], [2.913, 4.511, 18.963], [4.303, 4.957, 23.79], [6.461, 6.885, 18.669], [7.585, 6.332, 20.766], [1.358, 0.864, 18.442], [5.12, 5.562, 22.056], [3.46, 3.034, 23.959], [4.314, 0.225, 19.883], [1.943, 9.825, 20.57], [9.876, 9.751, 19.919], [5.532, 6.786, 24.072], [2.714, 1.165, 22.367], [1.667, 6.484, 22.527], [5.619, 1.714, 20.149], [7.143, 0.2, 20.579], [5.992, 4.313, 24.576], [3.867, 2.804, 20.557], [7.978, 9.799, 19.009], [9.26, 1.154, 18.376], [1.093, 9.383, 18.858], [6.821, 2.827, 23.657], [4.855, 3.457, 14.297], [2.32, 9.978, 14.233], [2.91, 8.483, 18.408], [0.607, 1.669, 13.107], [0.639, 0.632, 14.82], [6.791, 8.849, 14.656], [2.379, 4.991, 13.817], [5.632, 8.138, 13.161], [3.872, 7.199, 15.683], [5.516, 1.338, 12.845], [9.403, 5.184, 19.248], [5.688, 9.707, 15.981], [5.505, 7.672, 16.879], [6.084, 4.952, 19.156], [8.7, 2.358, 16.125], [8.918, 9.547, 11.591], [7.238, 7.028, 15.49], [9.672, 3.326, 11.787], [4.077, 9.004, 14.81], [4.664, 2.148, 18.164], [9.685, 6.731, 20.468], [6.82, 1.947, 17.123], [8.952, 3.851, 14.823], [0.002, 9.756, 16.973], [1.634, 10.267, 12.297], [7.618, 3.132, 13.312], [4.216, 6.692, 19.619], [2.617, 5.836, 16.589], [9.381, 6.151, 17.477], [6.091, 4.783, 13.53]]}, "structure_after_r2SCAN": {"cell_angstrom": [10.5, 10.5, 30.0], "elements": "Si Si O O Si O Si O Si Si O O O O O O Si O O Si O O Si O O O O O Si O O O O Si O O Si Si O O Si O Si Si O O Si Si O O O O O O Si O O O O O O O Si O O Si O Si Si O O Si O O O O O O Hf O Hf O O O Hf O O O O O O O Hf O O Hf O O O Hf O Hf Hf Hf Hf O Hf O Hf Hf O Hf O O O O O Hf O O Hf Hf O O Hf Hf O O O O O O O O O Hf Hf O O O Hf O Hf Hf O Sc O Sc O O O Sc Sc O O Sc O O O Sc Sc O O O Sc Sc Sc O O O O O Sc Sc", "tags": "010100001110000111011110010011111110011000011100010101100011100111101110222111122111211111221222111121221221211221212112212121111211122211211112111111111111111111111111111111", "positions_angstrom": [[4.026, 0.804, 6.073], [8.355, 2.406, 12.038], [7.85, 9.579, 5.227], [6.931, 7.3, 9.778], [6.425, 9.243, 5.985], [7.815, 1.216, 8.441], [9.622, 6.257, 5.902], [5.628, 2.714, 8.72], [7.35, 6.806, 11.266], [2.816, 2.478, 10.565], [3.065, 5.689, 11.279], [0.784, 2.546, 5.382], [5.471, 4.987, 5.433], [0.204, 5.222, 5.202], [9.85, 6.064, 7.521], [6.061, 6.219, 12.038], [6.706, 1.773, 9.491], [1.775, 9.987, 9.478], [6.724, 6.075, 7.494], [5.905, 6.442, 8.895], [10.23, 4.522, 9.609], [3.73, 3.68, 10.093], [9.858, 4.818, 11.143], [9.876, 7.841, 5.555], [8.093, 5.905, 5.393], [7.662, 8.114, 12.17], [2.8, 4.302, 5.321], [1.184, 4.244, 7.395], [2.062, 4.868, 12.246], [5.903, 0.578, 10.236], [1.669, 6.224, 9.048], [2.038, 1.988, 9.245], [3.331, 1.19, 14.205], [4.788, 4.0, 8.966], [5.851, 5.001, 9.606], [3.598, 0.368, 7.606], [8.024, 10.09, 8.35], [2.916, 6.718, 10.0], [2.613, 8.073, 10.813], [4.524, 2.376, 5.917], [1.084, 0.961, 5.685], [5.212, 10.276, 5.601], [9.383, 9.387, 5.797], [0.274, 8.225, 16.165], [7.804, 5.371, 14.395], [3.59, 1.223, 11.156], [1.238, 4.073, 5.783], [2.177, 0.593, 8.395], [4.113, 4.438, 7.574], [0.395, 3.174, 14.252], [6.049, 7.687, 5.586], [4.304, 6.902, 9.085], [2.629, 0.649, 5.204], [8.273, 9.659, 9.845], [4.846, 1.797, 14.203], [6.734, 9.429, 7.587], [9.28, 9.691, 7.402], [1.032, 0.646, 7.273], [7.466, 2.549, 10.7], [1.964, 3.202, 11.792], [0.051, 8.636, 11.073], [10.432, 10.447, 5.104], [4.257, 4.004, 6.016], [9.162, 1.001, 12.347], [0.574, 5.467, 11.969], [1.511, 9.255, 10.91], [9.349, 7.569, 15.804], [0.467, 5.274, 8.415], [4.968, 0.455, 11.56], [8.548, 5.725, 11.25], [4.761, 9.438, 11.991], [6.55, 6.152, 5.9], [5.525, 9.694, 24.012], [7.99, 8.275, 22.67], [2.975, 9.818, 24.125], [1.606, 2.754, 16.846], [7.057, 10.391, 17.341], [0.226, 0.915, 22.109], [1.619, 4.304, 15.531], [10.498, 9.846, 24.168], [9.826, 1.272, 23.816], [9.096, 2.584, 20.842], [0.147, 7.965, 22.07], [0.683, 7.382, 17.606], [9.593, 4.609, 23.683], [1.525, 8.259, 15.16], [10.354, 4.949, 16.027], [6.239, 3.328, 21.208], [6.108, 8.606, 19.28], [0.094, 5.02, 21.968], [3.086, 6.476, 24.053], [8.014, 4.423, 22.499], [10.562, 1.288, 16.646], [0.59, 2.934, 23.962], [8.459, 6.301, 24.143], [6.746, 9.88, 22.442], [1.395, 2.575, 20.356], [7.189, 2.509, 18.917], [7.534, 5.861, 17.069], [2.475, 6.343, 18.545], [5.554, 1.219, 22.207], [4.169, 8.758, 20.082], [4.23, 8.158, 23.564], [1.919, 2.93, 22.436], [7.896, 3.993, 20.189], [2.742, 8.185, 22.15], [1.631, 9.881, 22.519], [5.698, 1.155, 15.455], [4.281, 0.972, 23.816], [10.342, 1.34, 20.089], [1.307, 6.68, 20.135], [9.652, 7.95, 23.72], [0.399, 6.361, 24.024], [5.307, 8.421, 21.821], [2.82, 4.723, 22.209], [8.512, 7.676, 18.718], [5.807, 1.662, 24.824], [4.611, 4.584, 20.282], [5.343, 6.428, 14.446], [8.677, 2.881, 24.524], [6.956, 6.25, 22.626], [2.844, 2.368, 18.741], [8.065, 0.791, 23.094], [2.965, 4.418, 18.898], [4.349, 4.859, 23.718], [6.53, 6.776, 18.602], [7.636, 6.233, 20.696], [1.42, 0.786, 18.371], [5.17, 5.45, 21.985], [3.506, 2.936, 23.887], [4.396, 0.106, 19.806], [1.996, 9.733, 20.501], [9.935, 9.64, 19.849], [5.578, 6.688, 24.0], [2.76, 1.067, 22.295], [1.713, 6.385, 22.455], [5.674, 1.611, 20.073], [7.208, 0.104, 20.51], [6.038, 4.214, 24.504], [3.921, 2.698, 20.486], [8.038, 9.694, 18.952], [9.322, 1.046, 18.308], [1.156, 9.299, 18.786], [6.867, 2.728, 23.585], [4.915, 3.404, 14.267], [2.394, 9.906, 14.172], [2.972, 8.393, 18.351], [0.655, 1.616, 13.075], [0.721, 0.58, 14.766], [6.83, 8.812, 14.612], [2.447, 4.996, 13.786], [5.648, 8.111, 13.136], [3.95, 7.109, 15.637], [5.595, 1.288, 12.807], [9.447, 5.096, 19.185], [5.73, 9.646, 15.955], [5.574, 7.616, 16.821], [6.145, 4.851, 19.087], [8.801, 2.312, 16.079], [8.944, 9.538, 11.589], [7.308, 6.98, 15.422], [9.68, 3.339, 11.777], [4.134, 8.918, 14.764], [4.728, 2.044, 18.117], [9.732, 6.658, 20.4], [6.936, 1.859, 17.068], [9.032, 3.822, 14.782], [0.073, 9.681, 16.902], [1.64, 10.246, 12.246], [7.662, 3.082, 13.31], [4.274, 6.587, 19.549], [2.702, 5.758, 16.548], [9.438, 6.086, 17.423], [6.145, 4.745, 13.49]]}, "run_times": ["melt and quench of 2 cells with the learned potential PET-MAD, 64 runs (174 atoms): 2,165 to 7,647 s each on 4 vCPUs (AMD EPYC, Intel Xeon).", "r²SCAN relaxation, 128 runs (174 atoms): 92 to 1,336 s each on 16 vCPUs (AMD EPYC, Intel Xeon).", "HSE06 single point, 4 runs (174 atoms): 486 to 856 s each on 16 vCPUs (AMD EPYC, Intel Xeon)."]}